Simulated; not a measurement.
{"formula": "YSc2In3Se6", "space_group": "C2/m", "property": "infrared spectrum", "method": {"name": "r²SCAN+rVV10, from the harmonic vibrations at Γ and the Born charges, with the response to a field in r²SCAN", "program": "our DFT code", "known_error": "In our tests of r²SCAN on 200 measured infrared and Raman lines of 41 crystals, half of the frequencies were within 1.6% and nine in ten within 7%, soft ones worst, but no intensity was compared with a measurement."}, "notes": ["By symmetry, the optical modes are 7Ag + 8Bg, seen in Raman spectra alone; and 7Au + 11Bu, seen in infrared spectra alone.", "Only a few kinds of bond are examined in naming a mode's motion, so it may also stretch others.", "The lines are at their harmonic, transverse frequencies. Stability away from Γ wasn't calculated. Intensities are areas, averaged over directions and for a mole of the formula as it's written. A relative one has the largest as 100, and is null where symmetry forbids the line. Brackets give the direction of the field that is absorbed. Only the main shares of the kinetic energy are given."], "caution": "Some of these results are doubtful; see the notes after them.", "structure": {"cell": {"a": 6.879, "b": 11.895, "c": 7.959, "beta": 106.67}, "sites": [["Y", "2a", 0, 0, 0], ["Sc", "4g", 0, 0.3332, 0], ["In", "2d", 0, 0.5, 0.5], ["In", "4h", 0, 0.1625, 0.5], ["Se", "4i", 0.2799, 0, 0.7994], ["Se", "8j", 0.2414, 0.1733, 0.2053]], "relaxed_in": "r²SCAN+rVV10", "starting_structure": "a calculated one from the Alexandria database"}, "values": {"infrared_active_lines": 18, "strongest_line_cm-1": 172, "its_intensity_km_per_mol": 1119, "total_intensity_km_per_mol": 5346, "highest_polar_longitudinal_frequency_cm-1": 277, "lines": [{"frequency_cm-1": 22, "symmetry": "Bu (⊥ b)", "relative_intensity": 0, "raman_active": false, "kinetic_energy": "In 100%"}, {"frequency_cm-1": 23, "symmetry": "Bg", "relative_intensity": null, "raman_active": true, "kinetic_energy": "In 100%"}, {"frequency_cm-1": 46, "symmetry": "Au (∥ b)", "relative_intensity": 13, "raman_active": false, "kinetic_energy": "In 66%, Se 24%"}, {"frequency_cm-1": 47, "symmetry": "Bu (⊥ b)", "relative_intensity": 13, "raman_active": false, "kinetic_energy": "In 66%, Se 24%"}, {"frequency_cm-1": 58, "symmetry": "Bu (⊥ b)", "relative_intensity": 2, "raman_active": false, "kinetic_energy": "In 86%"}, {"frequency_cm-1": 59, "symmetry": "Bg", "relative_intensity": null, "raman_active": true, "kinetic_energy": "In 93%"}, {"frequency_cm-1": 59, "symmetry": "Au (∥ b)", "relative_intensity": 0, "raman_active": false, "kinetic_energy": "In 93%"}, {"frequency_cm-1": 60, "symmetry": "Ag", "relative_intensity": null, "raman_active": true, "kinetic_energy": "In 94%"}, {"frequency_cm-1": 64, "symmetry": "Bu (⊥ b)", "relative_intensity": 85, "raman_active": false, "kinetic_energy": "In 53%, Se 45%"}, {"frequency_cm-1": 85, "symmetry": "Bu (⊥ b)", "relative_intensity": 4, "raman_active": false, "kinetic_energy": "Se 49%, Y 31%"}, {"frequency_cm-1": 101, "symmetry": "Bg", "relative_intensity": null, "raman_active": true, "kinetic_energy": "Se 77%, Sc 20%"}, {"frequency_cm-1": 114, "symmetry": "Au (∥ b)", "relative_intensity": 4, "raman_active": false, "kinetic_energy": "Se 86%"}, {"frequency_cm-1": 118, "symmetry": "Bu (⊥ b)", "relative_intensity": 4, "raman_active": false, "kinetic_energy": "Se 81%"}, {"frequency_cm-1": 123, "symmetry": "Bg", "relative_intensity": null, "raman_active": true, "kinetic_energy": "Se 95%"}, {"frequency_cm-1": 123, "symmetry": "Bu (⊥ b)", "relative_intensity": 6, "raman_active": false, "kinetic_energy": "Se 83%, Y 16%"}, {"frequency_cm-1": 123, "symmetry": "Ag", "relative_intensity": null, "raman_active": true, "kinetic_energy": "Se 97%"}, {"frequency_cm-1": 127, "symmetry": "Au (∥ b)", "relative_intensity": 6, "raman_active": false, "kinetic_energy": "Se 79%, Y 20%"}, {"frequency_cm-1": 127, "symmetry": "Bg", "relative_intensity": null, "raman_active": true, "kinetic_energy": "Se 94%"}, {"frequency_cm-1": 128, "symmetry": "Ag", "relative_intensity": null, "raman_active": true, "kinetic_energy": "Se 92%"}, {"frequency_cm-1": 136, "symmetry": "Bg", "relative_intensity": null, "raman_active": true, "kinetic_energy": "Se 98%"}, {"frequency_cm-1": 141, "symmetry": "Ag", "relative_intensity": null, "raman_active": true, "kinetic_energy": "Se 97%"}, {"frequency_cm-1": 158, "symmetry": "Ag", "relative_intensity": null, "raman_active": true, "kinetic_energy": "Se 100%"}, {"frequency_cm-1": 161, "symmetry": "Au (∥ b)", "relative_intensity": 0, "raman_active": false, "kinetic_energy": "Se 98%"}, {"frequency_cm-1": 162, "symmetry": "Bu (⊥ b)", "relative_intensity": 10, "raman_active": false, "kinetic_energy": "Se 43%, Y 43%", "motion": "stretches Y–Se"}, {"frequency_cm-1": 167, "symmetry": "Ag", "relative_intensity": null, "raman_active": true, "kinetic_energy": "Se 100%"}, {"frequency_cm-1": 169, "symmetry": "Au (∥ b)", "relative_intensity": 97, "raman_active": false, "kinetic_energy": "Se 43%, Y 38%, Sc 19%", "motion": "stretches Y–Se"}, {"frequency_cm-1": 172, "symmetry": "Bu (⊥ b)", "relative_intensity": 100, "raman_active": false, "kinetic_energy": "Se 40%, Y 37%, Sc 23%", "motion": "stretches Y–Se"}, {"frequency_cm-1": 172, "symmetry": "Bg", "relative_intensity": null, "raman_active": true, "kinetic_energy": "Sc 78%, Se 22%", "motion": "stretches Sc–Se"}, {"frequency_cm-1": 200, "symmetry": "Bu (⊥ b)", "relative_intensity": 28, "raman_active": false, "kinetic_energy": "Sc 60%, Y 26%", "motion": "stretches Sc–Se"}, {"frequency_cm-1": 204, "symmetry": "Au (∥ b)", "relative_intensity": 42, "raman_active": false, "kinetic_energy": "Sc 66%, Y 18%, Se 15%", "motion": "stretches Sc–Se"}, {"frequency_cm-1": 214, "symmetry": "Bg", "relative_intensity": null, "raman_active": true, "kinetic_energy": "Sc 92%", "motion": "stretches Sc–Se"}, {"frequency_cm-1": 218, "symmetry": "Ag", "relative_intensity": null, "raman_active": true, "kinetic_energy": "Sc 91%", "motion": "stretches Sc–Se"}, {"frequency_cm-1": 254, "symmetry": "Bu (⊥ b)", "relative_intensity": 63, "raman_active": false, "kinetic_energy": "Sc 73%", "motion": "stretches Sc–Se"}]}, "ground_state": {"method": "r²SCAN+rVV10", "program": "our DFT code", "energy_above_hull_meV_per_atom": 40, "magnetic_order": "none"}, "repeats": [{"of": "the infrared spectrum", "report": ["Where the record gives no value, any figure that this repeat has for it isn't a value either.", "The force constants were calculated again, by displacements in VASP with r²SCAN+rVV10, on the first calculation's structure, with no atom relaxed again. The highest mode lies at 254 cm⁻¹. The line at 172 cm⁻¹ moves to 173. The strengths weren't repeated, so the choice of the strongest line is the first calculation's. In r²SCAN+rVV10 the least direct gap is only 0.94 eV, and under 1 eV VASP's response needs more k-points than we give it time for.", "A value that rests on strengths which weren't repeated (here the strength of the strongest infrared line; the strength per volume of all the infrared lines; the share of the strongest infrared line in the strength of all) isn't checked by this."], "run_times": {"this_calculation": ["Our DFT code, r²SCAN+rVV10 finite-difference Γ-point phonons with their ground state (12 atoms, 294 k-points): 6.5 min on 16 vCPUs (AMD EPYC)."]}}], "notes_on_the_results": {"notes": ["The second strongest line, at 169 cm⁻¹, is 97% as strong as the strongest, so a small error could make them change places.", "The Born charges, as means over directions and each element's atoms, are 3.67 for Y, 3.86 for Sc, 2.63 for In and −3.22 for Se. A line's dipole needn't follow from the mean Born charges, since their principal values run from 2.46 to 4.32 for Y and from 1.97 to 3.92 for In.", "The remaining notes are on the crystal's structure and ground state.", "In r²SCAN+rVV10, a gap as narrow as this crystal's is often half the real one, or less."]}, "run_times": {"this_property": ["Our DFT code, r²SCAN+rVV10 finite-difference Γ-point phonons with their ground state (12 atoms, 84 k-points): 2.5 min on 16 vCPUs (AMD EPYC).", "Our DFT code, r²SCAN DFPT permittivity and Born charges with their ground state (12 atoms, 84 k-points, 525-point k-mesh for the density and further k-points of its own for the field's response): 4.2 min on 16 vCPUs (AMD EPYC).", "Together these used 1.8 vCPU-hours."]}}